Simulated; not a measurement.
{"material": "amorphous As₃₂In₅Se₆₃", "nominal_atomic_percent": {"As": 32.0, "In": 5.0, "Se": 63.0}, "how_its_cells_were_made": "A learned potential (a NEP) cooled 6 melts of about 100 atoms (starting temperature 1200 K) at 0.7 K/ps, under 0.3 GPa, and another, PET-MAD, annealed them. VASP, in r²SCAN+rVV10 without spin, then relaxed each glass's atoms and volume at 0 K. The melts were cooled under a load, which was chosen to bring six trial glasses near their measured densities. So fast a quench leaves more disorder than a real glass has, and the composition may really crystallise or unmix.", "cell": "Number 6 of 6. One cell's values scatter about the glass's.", "atoms_in_the_cell": {"As": 33, "In": 5, "Se": 65}, "structure": {"method": "A learned potential's quench, last relaxed in r²SCAN+rVV10 by our DFT code.", "cubic_cell_side_angstrom": 14.448, "positions_angstrom": {"As": [[3.32, 9.27, 13.32], [11.45, 11.68, 11.94], [7.67, 7.23, 9.13], [3.36, 6.96, 6.61], [10.48, 9.25, 9.7], [10.36, 2.76, 8.87], [7.34, 5.04, 14.11], [4.7, 8.6, 10.39], [12.74, 5.48, 7.37], [6.45, 13.59, 4.95], [2.2, 4.64, 2.13], [4.06, 3.58, 0.79], [13.61, 0.1, 12.94], [1.54, 2.41, 5.11], [12.77, 1.68, 3.89], [9.27, 12.66, 14.1], [3.98, 13.63, 9.91], [7.93, 10.29, 4.8], [11.79, 5.26, 13.31], [2.52, 12.9, 12.99], [1.74, 10.11, 7.74], [11.89, 7.91, 1.44], [8.34, 1.93, 0.66], [5.86, 14.0, 13.71], [1.72, 11.56, 1.82], [14.43, 7.71, 13.52], [13.05, 0.98, 7.46], [8.06, 1.77, 6.26], [6.95, 3.62, 3.77], [4.96, 4.62, 8.93], [12.09, 14.24, 1.36], [8.56, 7.43, 2.52], [3.4, 9.56, 4.04]], "In": [[7.52, 11.25, 11.54], [1.32, 4.26, 8.17], [0.63, 13.3, 4.91], [2.23, 1.91, 12.44], [9.55, 7.56, 6.17]], "Se": [[8.48, 12.59, 4.24], [13.36, 4.01, 9.18], [3.18, 3.97, 4.26], [3.99, 1.47, 10.56], [2.26, 7.02, 13.49], [2.48, 0.43, 4.11], [14.13, 11.81, 3.02], [1.96, 9.18, 2.16], [6.86, 2.83, 13.35], [7.35, 13.24, 1.05], [11.97, 2.63, 5.93], [5.42, 8.27, 12.7], [12.86, 13.42, 6.18], [13.18, 13.05, 11.07], [7.17, 13.85, 11.74], [5.43, 5.51, 1.2], [3.95, 9.2, 7.35], [8.54, 10.41, 13.74], [1.71, 13.44, 8.85], [2.66, 9.8, 11.07], [7.54, 6.99, 4.57], [6.54, 5.61, 10.53], [5.33, 10.45, 2.84], [3.38, 4.19, 13.04], [6.53, 12.62, 7.16], [2.55, 2.2, 7.26], [13.12, 3.66, 2.52], [0.88, 11.4, 14.01], [4.56, 11.91, 13.84], [10.86, 6.29, 2.98], [2.44, 0.31, 0.04], [6.05, 10.46, 9.62], [12.98, 9.12, 7.12], [4.7, 12.59, 3.56], [13.29, 7.45, 8.76], [10.95, 12.11, 1.29], [2.93, 5.67, 9.68], [14.28, 1.86, 11.51], [2.44, 12.31, 6.93], [13.9, 6.64, 1.19], [8.88, 8.09, 11.1], [10.02, 4.95, 11.67], [9.86, 11.65, 10.03], [11.79, 7.49, 4.82], [12.37, 9.59, 11.17], [10.72, 7.37, 13.86], [0.28, 5.41, 6.06], [7.98, 2.45, 8.55], [0.67, 2.88, 1.55], [5.27, 14.42, 8.04], [10.66, 1.0, 2.91], [9.43, 5.94, 8.15], [9.02, 4.2, 1.21], [5.84, 2.55, 5.65], [6.79, 1.54, 2.5], [0.55, 9.18, 5.88], [13.69, 6.0, 11.97], [9.37, 10.08, 6.72], [10.26, 2.64, 11.27], [9.1, 3.5, 4.88], [3.83, 7.24, 4.21], [5.51, 5.97, 6.97], [9.27, 9.66, 2.85], [11.0, 0.46, 8.64], [11.45, 0.87, 13.75]]}}, "density": {"method": "The volume that VASP's r²SCAN+rVV10 gave after the learned potential's quench.", "known_error": "It was about 4% under the measured density in 32 chalcogenide glasses and films.", "g_per_cm3": 4.5}, "thermal_conductivity": {"method": "Calculated by the harmonic theory of Allen and Feldman, in r²SCAN+rVV10 without spin, by our plane-wave PAW DFT code. That relaxed the cell's atoms again at its volume, to 0.003 eV/Å, and found its force constants by perturbation theory, at 300 eV and Γ. They were interpolated to 4×4×4 wavevectors. The long-ranged forces of the Born charges are left out in this cell, where the filled and empty levels at that k-point, which may be a defect's, lie within 0.5 eV, and the levels there are smeared by 0.05 eV. A mode's diffusivity sums its couplings to the others by the heat flux, and we gave that sum's delta function a Gaussian's standard deviation of 0.35 meV, which is four spacings of the lower half of the modes. The modes have Bose–Einstein statistics, and the structure is frozen at every temperature. Anharmonicity, the long free paths of sound waves, any electrons' heat and a film's interfaces are left out.", "known_error": "It usually reads low, and it failed its check on changes. For about 35 chalcogenide glasses and films at room temperature, it gave a median of about 0.75 of the measured value, and 0.6 to 1.15 for eight in ten. Most bulk selenides read about 0.7, as did Ge₂Sb₂Te₅, the best-measured film, while one laboratory's films and two Te-rich glasses mostly read high. It followed the changes among bulk Ge–Ga–Se glasses, but among like tellurides it did worse than assuming none. Other temperatures are unchecked, and many such glasses soften or crystallise below 600 K.", "cautions": ["Some of these results are doubtful; see the notes after them."], "at_300_k_w_per_m_k": 0.158, "along_x_y_and_z_at_300_k_w_per_m_k": [0.163, 0.147, 0.164], "by_temperature_w_per_m_k": {"100 K": 0.144, "150 K": 0.152, "200 K": 0.155, "250 K": 0.157, "300 K": 0.158, "400 K": 0.159, "500 K": 0.159, "600 K": 0.16}, "notes_on_the_results": {"cautions": ["In this cell, some interpolated modes away from Γ are imaginary, and are left out."]}}, "run_times": ["r²SCAN+rVV10 relaxation, perturbation theory and Allen–Feldman sums in our DFT code (103 atoms): 1,125 s on 16 vCPUs (AMD EPYC)."]}